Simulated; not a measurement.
{"material": "Cmc2₁ Si₂N₂O(010) on Fm-3m Au(111)", "what": "A dielectric film's permittivity, and the inverse capacitance of its ideal interface, calculated in r²SCAN+rVV10", "check_against_measurements": "The interface capacitance from this method failed its check against measurements, so it is only an ideal, abrupt interface's and shouldn't be taken for a real device's. On six measured capacitors it did worse than guessing, being about 60 m²/F too low for two of amorphous Al₂O₃, for which sapphire stood in, and from 7 too low to 9 too high for the others. The permittivities were far better than guessing, but also missed the bars that were set beforehand: the static one through a few crystals with soft modes, and the electronic one narrowly.", "cell": {"method": "Both lattices are from r²SCAN+rVV10 in VASP, and the electrode is strained to fit the film. This is the pair's smallest fit, whose faces needn't be those that would grow. The learned potential PET-MAD, with D3's dispersion, relaxed 32 placings and chose the endings and how the two lie. r²SCAN+rVV10 in our DFT code then relaxed the stack to 0.01 eV/Å, within any symmetry that it nearly had, and with the electrode's last 3 Å held where that potential left it. The DFT runs have no spin. It wasn't searched for unstable modes, and nothing tests whether the two would react.", "film": {"bulk_lattice_lengths_A": [8.874, 5.489, 4.849], "atoms": 80, "thickness_between_outer_atoms_A": 20.6, "plane_at_the_interface_before_relaxing": "1 O and 2 Si and 2 N"}, "electrode": {"bulk_lattice_lengths_A": [4.112, 4.112, 4.112], "atoms": 30, "thickness_between_outer_atoms_A": 9.8, "plane_at_the_interface_before_relaxing": "6 Au", "strain_in_the_plane": "+1.8% and −3.7%"}, "shortest_distance_across": "2.20 Å, from the electrode's Au to the film's N"}, "definitions": "The permittivity is along the film's normal. For a film of thickness t, 1/C per area is t/(ε ε₀) plus this one interface's inverse capacitance, and a capacitor's other interface adds its own. t counts from where the film would begin if all its atoms had the density of its middle, and each Å by which that plane is moved into the film adds 11.29/ε m²/F. A negative value only means that the film acts thinner than t. The added oxide thickness is the same quantity in Å of SiO₂. The electrode's imperfect screening is included. A small part of that, the Fermi level's rise within its bands, was worked out from its levels outside the program. Here t counts from 1.28 Å above the electrode's highest atom. Our DFT code's own output counts t from the input's dielectric_boundary, midway between the two sides, and lacks that small part, so it prints another value.", "with_relaxed_ions": {"method": "r²SCAN+rVV10, on 6×3 k-points with 0.15 eV of Gaussian smearing. A charged sheet over the film draws in 3×10¹² electrons per cm², and the values come from a straight line through the potential's change in the film. The ions relax in its field, at 0 K, with the film free along its normal and in shear but clamped in its plane. Constant forces cancel those that the first relaxation left.", "program": "Our DFT code (PAW, 500 eV)", "known_error": "The permittivity was a median of 4% from measurements at room temperature, on 39 crystals, but four of the five measured above 30 came out 18 to 110% too high. The inverse capacitance failed its check, and in trials on about 40 stacks a thicker film, a tighter relaxation or an electrode's finer k-mesh moved it by up to 0.8 m²/F, but for one that then fell into another structure.", "errors_from_the_lines_bend_and_any_leak_alone": {"permittivity": 0.02, "inverse_capacitance_m2_per_F": 0.07}, "static_permittivity": 6.14, "inverse_interface_capacitance_m2_per_F": -1.7, "added_oxide_thickness_A": -0.6}, "with_frozen_ions": {"method": "r²SCAN+rVV10, on 6×3 k-points with 0.15 eV of Gaussian smearing. A charged sheet over the film draws in 3×10¹² electrons per cm², and the values come from a straight line through the potential's change in the film. The ions are frozen.", "program": "Our DFT code (PAW, 500 eV)", "known_error": "The permittivity was 5% too high on average, against 36 measured crystals. This inverse capacitance wasn't compared with measurements. A k-mesh twice as fine moved it by up to 0.3 m²/F on ten electrodes. VASP repeated it within 0.5 on five of the six stacks that had a value in both codes.", "errors_from_the_lines_bend_and_any_leak_alone": {"permittivity": 0.01, "inverse_capacitance_m2_per_F": 0.2}, "electronic_permittivity": 3.28, "inverse_interface_capacitance_m2_per_F": -3.1, "added_oxide_thickness_A": -1.1}, "bulk_crystal": {"method": "The dielectric response of the film's bulk crystal in r²SCAN+rVV10, along the film's normal, at 0 K and in a fixed cell", "program": "our DFT code", "known_error": "Against measurements, the electronic value was 5% too high on average (41 crystals). The static one was a median of 5% off (43), but up to 60% too high where a mode is soft, and over three times too high in rutile.", "pressure_at_this_lattice_GPa": -0.4, "static_permittivity": 6.12, "electronic_permittivity": 3.27}, "structure": {"about": "As relaxed above. The first 80 atoms are the film's.", "cell_in_the_plane_A": [[4.849, 0.0], [0.0, 8.874]], "symbols": "N N Si Si O O Si Si N N N N Si Si O O Si Si N N N N Si Si O O Si Si N N N N Si Si O O Si Si N N N N Si Si O O Si Si N N N N Si Si O O Si Si N N N N Si Si O O Si Si N N N N Si Si O O Si Si N N Au Au Au Au Au Au Au Au Au Au Au Au Au Au Au Au Au Au Au Au Au Au Au Au Au Au Au Au Au Au", "positions_A": "3.12 1.90 38.33; 3.12 6.97 38.33; 4.62 1.46 37.96; 4.62 7.41 37.96; 0.36 8.87 38.33; 2.47 4.44 37.42; 2.41 2.83 37.14; 2.41 6.04 37.14; 0.74 2.37 36.92; 0.74 6.50 36.92; 3.14 6.33 35.56; 3.14 2.54 35.56; 4.81 6.01 35.43; 4.81 2.87 35.43; 0.28 4.44 35.18; 2.64 8.87 34.70; 2.39 7.30 34.34; 2.39 1.57 34.34; 0.72 6.93 34.19; 0.72 1.94 34.19; 3.14 1.91 32.82; 3.14 6.96 32.82; 4.82 1.56 32.67; 4.82 7.31 32.67; 0.24 0.00 32.33; 2.66 4.44 31.95; 2.39 2.87 31.60; 2.39 6.00 31.60; 0.72 2.51 31.45; 0.72 6.36 31.45; 3.14 6.35 30.08; 3.14 2.52 30.08; 4.82 6.00 29.93; 4.82 2.87 29.93; 0.23 4.44 29.58; 2.66 0.00 29.21; 2.39 7.31 28.86; 2.39 1.56 28.86; 0.71 6.95 28.71; 0.71 1.92 28.71; 3.14 1.92 27.34; 3.14 6.95 27.34; 4.82 1.56 27.19; 4.82 7.31 27.19; 0.23 0.00 26.84; 2.66 4.44 26.47; 2.39 2.87 26.11; 2.39 6.00 26.11; 0.71 2.52 25.97; 0.71 6.35 25.97; 3.14 6.36 24.60; 3.14 2.51 24.60; 4.81 6.00 24.45; 4.81 2.87 24.45; 0.23 4.44 24.10; 2.66 0.00 23.72; 2.39 7.31 23.37; 2.39 1.56 23.37; 0.71 6.95 23.23; 0.71 1.92 23.23; 3.14 1.93 21.85; 3.14 6.95 21.85; 4.81 1.56 21.72; 4.81 7.31 21.72; 0.22 0.00 21.37; 2.64 4.44 20.98; 2.38 2.87 20.63; 2.38 6.00 20.63; 0.71 2.50 20.49; 0.71 6.37 20.49; 3.14 6.34 19.10; 3.14 2.53 19.10; -0.04 6.00 18.97; -0.04 2.87 18.97; 0.21 4.44 18.68; 2.54 8.87 18.50; 2.32 7.35 17.97; 2.32 1.52 17.97; 0.71 6.89 17.74; 0.71 1.98 17.74; 4.79 7.39 6.00; 3.16 7.39 8.47; 3.96 8.87 10.83; 4.72 7.37 13.22; 3.06 7.39 15.68; 4.79 1.48 6.00; 3.16 1.48 8.47; 3.95 2.99 10.89; 4.72 1.50 13.22; 3.06 1.48 15.68; 2.37 8.87 6.00; 0.74 8.87 8.47; 1.53 1.49 10.84; 2.31 8.87 13.19; 0.63 0.00 15.50; 4.79 4.44 6.00; 3.16 4.44 8.47; 3.95 5.89 10.89; 4.78 4.44 13.43; 3.01 4.44 15.68; 2.37 2.96 6.00; 0.74 2.96 8.47; 1.51 4.44 10.87; 2.31 2.96 13.26; 0.60 2.96 15.78; 2.37 5.91 6.00; 0.74 5.91 8.47; 1.53 7.38 10.84; 2.31 5.91 13.26; 0.60 5.91 15.78"}, "run_times": ["structure search with the learned potential PET-MAD and D3 (110 atoms): 317 s on 16 vCPUs (AMD EPYC).", "r²SCAN+rVV10 relaxation of the stack in our DFT code (110 atoms): 226 s on 16 vCPUs (AMD EPYC).", "r²SCAN+rVV10 gating of the stack with frozen ions in our DFT code (110 atoms): 380 s on 16 vCPUs (AMD EPYC).", "r²SCAN+rVV10 gating of the stack with relaxed ions in our DFT code (110 atoms): 1,127 s on 32 vCPUs (AMD EPYC).", "r²SCAN+rVV10 dielectric response of the bulk crystal in our DFT code (10 atoms): 39 s on 16 vCPUs (AMD EPYC)."]}